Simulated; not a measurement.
{"formula": "Bi2In4S9", "space_group": "P-3c1", "property": "point defect", "of": {"defect": "Bi vacancy"}, "method": {"name": "HSE06 supercell at one k-point, with the atoms held where r²SCAN left them after a search in PBEsol, and corrected for its size", "program": "VASP 6.6.1, with our DFT code for the band gap and the permittivities, and pydefect 0.10.1 for the correction"}, "notes": ["Charges from +3 to −3 were calculated, in a supercell of 90 atoms whose images lie 11.7 Å apart. There, at one mean-value k-point, away from Γ, VASP relaxed 45 defect structures with PBEsol, and then, with r²SCAN, the best at each charge that the defect held. A relaxation stops, often at its first step in the second functional, once it is predicted to gain under 4 meV more in the first or 8 meV in the second, and that gain is counted. One that runs out of steps may have up to 50 meV left. The size correction (after Kumagai and Oba) uses a static permittivity of 25 to 29 by axis.", "At a charge of −1 or above, the vacancy's holes can bond the anions around it in many ways. So further starting structures brought those anions together, or moved one towards the empty site. The most promising new structures, if any, were also relaxed in r²SCAN, and count where it finds them clearly lower. A still lower one isn't ruled out.", "Only the nearest neighbours are listed, so longer bonds may be left out.", "The remaining notes are on the crystal's structure and ground state.", "Without spin–orbit coupling, the gap in r²SCAN of a compound of Pb, Bi or Po can be far wider than the real one, as it is in PbTe and Bi₂Te₃.", "With spin–orbit coupling a gap in r²SCAN is usually too narrow, so it needn't be nearer the real one than the gap without."], "caution": "The crystal's structure or ground state is in some doubt; see the notes after the results.", "values": {"host_band_gap_eV": 1.95, "stable_charges": null, "transition_levels": [{"charges": "+3/+1", "above_valence_band_eV": null, "below_conduction_band_eV": null}, {"charges": "+1/-1", "above_valence_band_eV": null, "below_conduction_band_eV": null}, {"charges": "-1/-3", "above_valence_band_eV": 0.98, "below_conduction_band_eV": 0.97}]}, "structure": {"cell": {"a": 6.765, "c": 18.208}, "sites": [["Bi", "4c", 0, 0, 0.146], ["In", "4d", "1/3", "2/3", 0.0199], ["In", "4d", "1/3", "2/3", 0.3154], ["S", "6f", 0.32, 0, 0.25], ["S", "12g", 0.0343, 0.3829, 0.919]], "relaxed_in": "r²SCAN", "starting_structure": "a calculated one from the Alexandria database"}, "ground_state": {"method": "r²SCAN", "program": "our DFT code", "energy_above_hull_meV_per_atom": 54, "magnetic_order": "none"}, "notes_on_the_results": {"notes": ["VASP then ran HSE06 on seven of the defect's structures and on the perfect cell, with the atoms held. Those are the states that were stable in r²SCAN or might become so, and the hybrid hasn't tested any other charge. The valence-band top is the perfect cell's highest level, moved by r²SCAN's step from its k-point to the true top, and the gap of 2.0 eV is HSE06's by our DFT code. These values leave out spin–orbit coupling, which narrows the ground state's gap by 0.22 eV.", "As the Fermi level rises through the gap, the defect's charge seems to go from +3 to +1, then −1, then −3. (+3/+1) isn't settled: at a charge of +2, its electron might trap itself in so polar a crystal, and no distortion that would trap it was calculated. Whatever that state's energy, the charges +3 and +1 cross 0.41 eV above the valence-band top and 1.55 eV below the conduction-band bottom. The charge of +1 may not be stable at all, since the state at a charge of +2 may lie lower. (+1/−1) isn't settled: at a charge of 0, its hole might trap itself in so polar a crystal, and no distortion that would trap it was calculated. Whatever that state's energy, the charges +1 and −1 cross 0.93 eV above the valence-band top and 1.02 eV below the conduction-band bottom, so the acceptor level is at least that deep. The charge of +1 may not be stable at all, since the state at a charge of 0 may lie lower. (−1/−3) lies 0.98 eV above the valence-band top and 0.97 eV below the conduction-band bottom. It takes more than one electron at once (negative U), and there the charge −2 lies 0.72 eV higher.", "Counting from the valence-band top, the study from r²SCAN's energies, in the same gap, has (+3/+1) unsettled at 0.28 eV; (+1/−1) unsettled at 0.79 eV; (−1/−3) at 0.87 eV.", "At a charge of −3, its 6 nearest S (at first 2.75 to 2.88 Å away) move about 0.1 Å inwards. At a charge of −1, one S atom nearby moves 1.2 Å, and then has 1 S at 2.06 Å, while one other S atom moves 0.8 Å. At a charge of +1, one S atom nearby moves 2.6 Å, into the empty site, and then has 2 S at 2.03 to 2.11 Å. At a charge of +3, one S atom nearby moves 2.5 Å, into the empty site, and then has 2 S at 2.06 to 2.10 Å, and 5 atoms have between them formed 3 S–S bonds of 2.06 to 2.10 Å.", "These further numbers aren't settled. By HSE06's own states, at +3, +1, 0, −1, −2 and −3, (0/−1) lies 0.28 eV inside the valence band.", "The remaining notes are on the crystal's structure and ground state.", "Another structure of this formula, a measured one (COD 2107395) in space group P2_1/m, lies 48 meV per atom below the crystal.", "The ground state's band edges weren't searched for again with spin–orbit coupling, so its gap with that may be too wide."], "on_the_method": {"known_error": "This sort of defect wasn't checked systematically, but donors' levels deeper than 0.1 eV were 0.3 eV from measured ones on average, and anion vacancies' 0.5 eV."}}, "run_times": {"this_property": ["Our DFT code, r²SCAN single point (30 atoms, 36 k-points): 20 s on 4 vCPUs (AMD EPYC).", "Our DFT code, HSE06 single point with band energies (30 atoms, 36 k-points, bands at 2 k-points): 3.6 min on 32 vCPUs (AMD EPYC).", "Our DFT code, r²SCAN single point with band energies (30 atoms, 36 k-points, bands at 4 k-points): 18 s on 16 vCPUs (AMD EPYC).", "Our DFT code, r²SCAN DFPT Γ-point phonons, permittivity and Born charges with their ground state (30 atoms, 36 k-points, further k-points of its own for the field's response): 2.3 min on 16 vCPUs (AMD EPYC).", "pydefect, finite-size charge corrections, 67 runs: 2 to 7 s each on 4 vCPUs, summing to 2.9 min.", "Its runs, timed or not, include those on the perfect crystal, and the semilocal search for the defect's structures."]}}